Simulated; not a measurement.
{"formula": "Fe2SbS3", "space_group": "Pm", "property": "Bader charges", "method": {"name": "r²SCAN, with Bader's analysis of the density", "program": "our DFT code", "known_error": "In our tests on over 100 crystals, our DFT code's and VASP's mean charges of an element differed by 0.01 e in the median, and by about 0.3 e at most, in perchlorates, where our DFT code's match a calculation with all the electrons."}, "notes": ["Sites are numbered by element in the order of the structure's list, and are given only where an element's atoms differ by 0.05 e or more.", "A Bader charge is not an oxidation state: in a salt it's usually smaller, and in an alloy it also counts how the atoms share the space.", "Our own script averages the atoms' charges, and gives any maximum of the density on a bond between two like atoms of a non-metal or metalloid to those atoms.", "Electrons between the atoms, as in an electride, count as an atom's unless the density has a maximum there.", "The values leave out spin–orbit coupling.", "The remaining notes are on the crystal's structure and ground state.", "Without a U, r²SCAN can turn an insulating sulfide or selenide with moments into a metal, as r²SCAN did GaV₄S₈ in our tests, though most such metals had no gap in HSE06 either.", "r²SCAN can give a metal moments that are too large, or that the real one lacks, and can choose the wrong order."], "values": {"mean_charges_e": {"Fe": 0.71, "Sb": 0.57, "S": -0.66}, "charges_of_unlike_sites_e": {"Fe1": 0.77, "Fe2": 0.65, "S1": -0.7, "S2": -0.66, "S3": -0.62}, "mean_basin_volumes_Å3": {"Fe": 9.9, "Sb": 20.4, "S": 18.6}}, "structure": {"cell": {"a": 4.976, "b": 3.368, "c": 5.758, "beta": 96.04}, "sites": [["Fe", "1a", 0, 0, 0], ["Fe", "1b", 0.4584, 0.5, 0.5345], ["Sb", "1a", 0.7802, 0, 0.3724], ["S", "1a", 0.1931, 0, 0.661], ["S", "1b", 0.2474, 0.5, 0.1655], ["S", "1b", 0.7223, 0.5, 0.8699]], "relaxed_in": "r²SCAN", "starting_structure": "a calculated one from the Open Quantum Materials Database"}, "ground_state": {"method": "r²SCAN", "program": "our DFT code", "energy_above_hull_meV_per_atom": 146, "magnetic_order": "antiferromagnetic"}, "run_times": {"this_property": ["Our DFT code, r²SCAN single point with Bader charges (12 atoms, 448 k-points, spin-polarised): 73 s on 16 vCPUs (Intel Xeon)."]}}